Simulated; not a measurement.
{"formula": "Mn3Pd4Cu", "space_group": "Fmmm", "property": "electric field gradients and quadrupole couplings", "method": {"name": "r²SCAN", "program": "our DFT code", "known_error": "In our tests on 74 crystals, none a known magnet or with a U, 83 quadrupole couplings lay typically 10% from the measured ones, but small ones can be far off, and in four salts with nearly degenerate d orbitals Fe's Mössbauer splittings were mostly 1.6 to 3 times too large."}, "notes": ["The gradients are for atoms at rest. Vzz is the tensor's principal value of largest size. A coupling is the size of eQVzz/h, for the isotope's tabulated quadrupole moment Q (Stone, IAEA, INDC(NDS)-0833, 2021). A site's number counts its element's sites in the structure's order.", "The gradient at Pd is what is left of large parts that cancel. In our repeats of gradients over 0.3 × 10²¹ V/m² that passed our other checks, our DFT code's and VASP's sizes differed by over a quarter at 3 of 36 sites of Pd and 12 of 55 of Pt.", "The gradients are those of the magnetic state, whose order, uneven filling of the orbitals or slight distortion can give a site a gradient or an asymmetry that the structure's symmetry forbids. Where it makes a site's atoms differ, the largest is given. An NQR line leaves out the hyperfine field of that order, which would split it.", "The remaining notes are on the crystal's structure and ground state.", "r²SCAN can give a metal moments that are too large, or that the real one lacks, and can choose the wrong order.", "r²SCAN's large moments on Mn made several metals' volumes over 5% too large in our tests."], "caution": "Some of these results are doubtful; see the notes after them.", "values": {"sites": {"Mn1": {"Vzz_1e21_V_per_m2": -1.05, "asymmetry": 0.59, "isotope": "55Mn", "quadrupole_coupling_size_MHz": 8.41, "highest_NQR_line_MHz": 2.38}, "Mn2": {"Vzz_1e21_V_per_m2": -1.84, "asymmetry": 0.24, "isotope": "55Mn", "quadrupole_coupling_size_MHz": 14.7, "highest_NQR_line_MHz": 4.37}, "Pd": {"Vzz_1e21_V_per_m2": 5.05, "asymmetry": 0.06, "isotope": "105Pd", "quadrupole_coupling_size_MHz": 80.7, "highest_NQR_line_MHz": 24.2}, "Cu": {"Vzz_1e21_V_per_m2": -1.72, "asymmetry": 0.14, "Vzz_axis": "along b", "isotope": "63Cu", "quadrupole_coupling_size_MHz": 9.16, "highest_NQR_line_MHz": 4.6}}}, "structure": {"cell": {"a": 5.676, "b": 7.153, "c": 11.329}, "sites": [["Mn", "4a", 0, 0, 0], ["Mn", "8i", 0, 0, 0.2545], ["Pd", "16j", 0.25, 0.25, 0.1242], ["Cu", "4b", 0, 0, 0.5]], "relaxed_in": "r²SCAN", "starting_structure": "a calculated one from the Alexandria database"}, "ground_state": {"method": "r²SCAN", "program": "our DFT code", "energy_above_hull_meV_per_atom": 0, "magnetic_order": "antiferromagnetic"}, "notes_on_the_results": {"notes": ["By Löwdin's projections, Cu's d orbitals hold 9.79 electrons, and dxy + dx²−y² − (dxz + dyz)/2 − dz² is −0.01, with z along the axis of Vzz. These counts move charge from anions to cations, so they compare only between sites with like neighbours, and to about 0.03 electron. A positive imbalance makes Vzz more positive, but uneven p orbitals, which aren't counted, often outweigh it.", "At Mn1, Mn2 and Pd, a coarser mesh of k-points may change the gradient by up to a quarter, or by 0.04 × 10²¹ V/m² where it is small.", "The remaining notes are on the crystal's structure and ground state.", "The crystal's relaxation began in space group I4/mmm with 8 atoms in the primitive cell, and didn't keep that symmetry.", "Against the structure on which the magnetic orders were first compared, the lowest one's relaxation strains the crystal by up to 12.9%."]}, "run_times": {"this_property": ["Our DFT code, r²SCAN single point with electric field gradients, 2 runs (16 atoms, spin-polarised): 53 s (360 k-points) and 99 s (768 k-points) on 16 vCPUs (AMD EPYC).", "Our DFT code, r²SCAN single point (16 atoms, 360 k-points, spin-polarised): 50 s on 16 vCPUs (AMD EPYC).", "Together these used 54 vCPU-minutes."]}}